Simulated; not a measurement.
{"formula": "HfMo2O8", "space_group": "C2/c", "property": "Seebeck coefficient against doping and temperature", "of": {"carriers": "holes"}, "method": {"name": "Boltzmann equation at a constant relaxation time, on HSE06's bands with spin–orbit coupling, as our own script fitted them to its levels and r²SCAN's", "program": "The DFT code and BoltzTraP2 26.3.1"}, "notes": ["BoltzTraP2 interpolated the bands from 151 k-points that symmetry leaves distinct, and misses further points near the edges by about 2 meV.", "Each mass is that of one parabolic band with as many holes and the same conductivity or Seebeck coefficient.", "The values without an axis are for grains of all orientations side by side. In so low a symmetry the axes are the conductivity's principal ones, which are found anew at each doping and temperature.", "While one sign of carrier conducts, the coefficient depends on how the relaxation time changes with energy, and not on its length. The second set of values has scattering in proportion to the density of states, which in doped crystals missed measurements by more, nearly always falling short, and sometimes had the wrong sign.", "Doping only moves the Fermi level in the static crystal's bands, which is crude at 10²¹ per cm³. Phonon drag and polarons are left out, and whether the crystal can be so doped or so heated isn't calculated.", "The remaining notes are on the crystal's structure and ground state.", "In a wide-gap oxide of Ti, V, Nb, Ta, Mo or W, the gap in r²SCAN is typically 0 to 15% below the measured edge of absorption, by our tests."], "caution": "Some of these results are doubtful; see the notes after them.", "values": {"net_doping_per_cm3": [1e+18, 1e+19, 1e+20, 1e+21], "seebeck_coefficient_microvolt_per_K": {"300 K": [726, 528, 332, 152], "600 K": [808, 609, 411, 216], "900 K": [845, 647, 448, 251]}, "seebeck_coefficient_with_scattering_by_density_of_states_microvolt_per_K": {"300 K": [641, 443, 249, 84], "600 K": [752, 554, 357, 169], "900 K": [807, 609, 411, 217]}, "seebeck_coefficient_by_axis_microvolt_per_K": {"best conducting": {"300 K": [719, 520, 324, 143], "600 K": [802, 604, 406, 212], "900 K": [842, 644, 446, 249]}, "second": {"300 K": [735, 537, 341, 160], "600 K": [810, 612, 414, 218], "900 K": [854, 655, 457, 260]}, "third": {"300 K": [732, 533, 338, 160], "600 K": [815, 616, 418, 224], "900 K": [841, 643, 444, 246]}}, "conductivity_over_relaxation_time_1e18_per_ohm_m_s": {"300 K": [0.0078, 0.078, 0.76, 6.3], "600 K": [0.0047, 0.047, 0.46, 4.2], "900 K": [0.0034, 0.034, 0.34, 3.2]}, "conductivity_over_relaxation_time_by_axis_1e18_per_ohm_m_s": {"best conducting": {"300 K": [0.011, 0.11, 1.1, 8.9], "600 K": [0.0065, 0.065, 0.64, 5.8], "900 K": [0.0046, 0.046, 0.46, 4.3]}, "second": {"300 K": [0.006, 0.06, 0.59, 5.0], "600 K": [0.0038, 0.038, 0.38, 3.5], "900 K": [0.0028, 0.028, 0.28, 2.7]}, "third": {"300 K": [0.0059, 0.059, 0.58, 4.9], "600 K": [0.0038, 0.038, 0.37, 3.4], "900 K": [0.0028, 0.028, 0.27, 2.6]}}, "fermi_level_below_the_valence_band_top_eV": {"300 K": [-0.16, -0.1, -0.04, 0.03], "600 K": [-0.38, -0.26, -0.14, -0.02], "900 K": [-0.62, -0.45, -0.27, -0.08]}, "conductivity_mass_in_electron_masses": {"300 K": [3.6, 3.6, 3.7, 4.5], "600 K": [6.0, 6.0, 6.1, 6.7], "900 K": [8.3, 8.3, 8.3, 8.8]}, "seebeck_mass_in_electron_masses": {"300 K": [6.1, 6.1, 6.1, 6.2], "600 K": [5.7, 5.7, 5.7, 5.5], "900 K": [5.1, 5.1, 5.1, 4.9]}, "highest_power_factor_over_relaxation_time_1e10_W_per_m_K2_s": {"300 K": 15, "600 K": 20, "900 K": 20}, "doping_at_that_power_factor_per_cm3": {"300 K": 8e+20, "600 K": 1e+21, "900 K": 1e+21}, "seebeck_coefficient_at_that_power_factor_microvolt_per_K": {"300 K": 172, "600 K": 216, "900 K": 251}, "gap_of_these_bands_eV": 4.37}, "structure": {"cell": {"a": 11.453, "b": 7.882, "c": 7.444, "beta": 122.28}, "sites": [["Hf", "4e", 0, 0.0192, 0.25], ["Mo", "8f", 0.2179, 0.278, 0.7577], ["O", "8f", 0.0931, 0.1127, 0.58], ["O", "8f", 0.1333, 0.4629, 0.6639], ["O", "8f", 0.1451, 0.2034, 0.2873], ["O", "8f", 0.1534, 0.1644, 0.9381]], "relaxed_in": "r²SCAN", "starting_structure": "a calculated one from the Materials Project"}, "ground_state": {"method": "r²SCAN", "program": "dft", "energy_above_hull_meV_per_atom": 0, "magnetic_order": "none"}, "notes_on_the_results": {"notes": ["The bands are r²SCAN's, corrected by a fit to HSE06's own levels at 37 k-points. Near the edges the fit misses a point that is left out of it by about 5 meV, on average.", "The bands have a gap of 4.37 eV, against a gap of 3.32 eV in r²SCAN with spin–orbit coupling.", "Within 0.3 eV of their top, the valence bands have maxima at a point near k = (0.13, 0, 0.4) (2 valleys), at the zone-boundary point k = (1, 0, 0) (one valley), at Γ (one valley, 0.13 eV lower), at a point near k = (0.53, 0, 0) (2 valleys, 0.18 eV lower) and further off at other points. Here k is in the reciprocal axes of the conventional cell. Valleys with a barrier of under 15 meV between them count as one.", "The highest power factor is sought among the dopings of 10¹⁷ to 10²¹ per cm³ that give the coefficient the carriers' own sign, and leave the Fermi level within 0.5 eV of the gap. At 600 and 900 K it is still rising at one of those limits."], "on_the_method": {"known_error": "In our only tests with gaps over 1 eV in r²SCAN, on three oxides and TiCoSb, whose gaps reach 2.2 eV, it fell short of all 14 measured coefficients, typically by a third."}}, "run_times": {"this_property": ["r²SCAN+SOC single point with band energies, 6 runs (22 atoms, 36 k-points): from 15 s (bands at 4 k-points) to 52 s (bands at 68 k-points) on 16 vCPUs (AMD EPYC), summing to 3.1 min.", "Gaussian-process model of a hybrid's correction to the bands, 3 runs: 1 to 2 s each on 4 vCPUs (AMD EPYC), summing to 5 s.", "HSE06+SOC single point with band energies, 4 runs (22 atoms, 16 k-points, light settings): from 92 s (bands at 6 k-points) to 2.0 min (bands at 9 k-points) on 32 vCPUs (AMD EPYC), summing to 7.0 min.", "BoltzTraP2, band interpolation and Boltzmann transport (22 atoms, 20 bands, 151 irreducible k-points): 6 s on 4 vCPUs (AMD EPYC).", "BoltzTraP2, band interpolation and search for valleys (22 atoms, 20 bands, 151 irreducible k-points): 3 s on 4 vCPUs (AMD EPYC).", "Together these used 4.6 vCPU-hours."]}}